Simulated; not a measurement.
{"formula": "Yb2NpO6", "space_group": "P4_2/mnm", "property": "magnetic ground state among collinear orders", "method": {"name": "r²SCAN+U (U = 1 eV on Np)", "program": "dft", "known_error": "Our tests don't give its error for the magnetic order of a compound of Np or Pu, and it can choose the wrong order, or give one to a crystal that really has none."}, "notes": ["The moments are spins alone, and a site's is that within a sphere whose radius is about 0.4 of its atom's shortest bond.", "A label such as O1 counts that element's sites, in the structure's order.", "r²SCAN binds trivalent Yb too weakly, by about 0.6 eV for each Yb atom beyond its usual error, and divalent YbCl₂ by 0.4, in our tests against measurement. It also puts Yb's filled 4f levels too high, which narrows the gap of a compound of divalent Yb or closes it.", "The moments on neptunium are the spins alone, without the orbital moment, which opposes the spin and is usually as large or larger. The real moments on neptunium, and their order, may be quite different, or they may vanish.", "Beside the open 4f shell of trivalent Ce, Eu or Yb, the gap in r²SCAN+U usually opens at the 4f levels, and was 4 to 8 times too narrow in our tests on five oxides.", "With spin–orbit coupling a gap in r²SCAN+U is usually too narrow, so it needn't be nearer the real one than the gap without."], "caution": "Some of these results are doubtful; see the notes after them.", "structure": {"cell": {"a": 5.001, "c": 10.181}, "sites": [["Yb", "4e", 0, 0, 0.3342], ["Np", "2a", 0, 0, 0], ["O", "4f", 0.2953, 0.2953, 0], ["O", "8j", 0.3143, 0.3143, 0.3431]], "relaxed_in": "r²SCAN+U (U = 1 eV on Np)", "starting_structure": "a guess, made by putting other elements into another crystal's structure, and relaxing or resizing it with learned potentials"}, "values": {"magnetic_order": "ferrimagnetic", "kind_of_order_is_decided_in_this_method": false, "net_moment_μB_per_formula_unit": 1.0, "magnetisation_T": 0.092, "site_moments_μB": {"Yb": 0.93, "Np": -1.07, "O1": 0.07, "O2": 0.08}, "with_spin_orbit": {"sizes_of_spin_moments_μB": {"Yb": 0.85, "Np": 0.99}, "net_spin_moment_μB_per_formula_unit": 0.87}, "without_it_on_the_same_k_points": {"sizes_of_spin_moments_μB": {"Yb": 0.93, "Np": 1.07}, "net_spin_moment_μB_per_formula_unit": 1.0}, "list_of_orders": [{"order": "spins opposed in all of the Np–Np pairs at 5.00 Å, half at 6.20 Å, none of the Yb–Yb pairs at 3.38 Å and half of the Np–Yb pairs at 3.40 Å", "energy_meV_per_magnetic_atom": -1.5}, {"order": "spins opposed in all of the Np–Np pairs at 5.00 Å, half at 6.20 Å, all of the Yb–Yb pairs at 3.38 Å and all of the Np–Yb pairs at 3.40 Å", "energy_meV_per_magnetic_atom": -0.3}, {"order": "spins opposed in half of the Np–Np pairs at 5.00 Å, half at 6.20 Å, all of the Yb–Yb pairs at 3.38 Å and all of the Np–Yb pairs at 3.40 Å", "energy_meV_per_magnetic_atom": -0.2}, {"order": "the ground state's order (spins opposed in none of the Np–Np pairs at 5.00 Å, none at 6.20 Å, none of the Yb–Yb pairs at 3.38 Å and all of the Np–Yb pairs at 3.40 Å)", "energy_meV_per_magnetic_atom": 0}]}, "ground_state": {"method": "r²SCAN+U", "program": "dft", "energy_above_hull_meV_per_atom": 6}, "notes_on_the_results": {"notes": ["The values with spin–orbit coupling rest on a further run, with no atom moved and the spins started along c. All the others leave it out. A first run with the coupling lost most or all of the spin moments, or their order, so the values with it are from a repeat, which started from larger moments and ended lower in energy. A small change in an actinide's spin doesn't show that the coupling matters little.", "By their coarse meshes of k-points, the list's energies can be several meV off.", "The magnetic order is undecided, since the lowest states are too close to rank with confidence. One of them has opposed spins and no net moment, and the values are for another. Spins are parallel out to 3.38 Å, and opposed in all of the Np–Yb pairs at 3.40 Å and in all at 3.92 Å.", "No state is clearly lower than this one, of those found from 23 collinear starts. The list's distances and energies, per Yb or Np atom, are from rougher runs with fewer k-points, on the structure relaxed from parallel spins. With the two compared states relaxed and with the full k-points, the lowest of them lies 0.2 meV per Yb or Np atom below this state, which is too little to count. Some spins of a parallel start turned over by themselves, so there is no relaxed parallel state to compare with. The gap depends on the order: in r²SCAN+U and on the same k-points, another state, with opposed spins and no net moment, has a gap that is 0.07 eV wider. The list leaves out further states, from −0.1 up.", "The electrons with a U may settle in several states, and this is the lowest that a search found in this cell."]}}